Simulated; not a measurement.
{"formula": "LaZn2Ge2", "space_group": "I4/mmm", "property": "relaxed structure and formation energy", "method": {"name": "r²SCAN", "program": "dft", "known_error": "On alloys and other crystals with few anions or none in our tests, it missed measured formation enthalpies by 0.05 eV per atom and volumes by 1.5% on average. Its competing phases and elements may have used any of our builds. Put on one zero, their energies agreed within 0.13 meV per atom in nine of ten, but about one magnetic run in fifty ended in another state."}, "notes": ["A learned potential took the relaxation's first steps, and DFT finished it. No distortion of lower symmetry was looked for, except any that an order of spins or orbitals brings, so the crystal may be unstable against one.", "The hull is built from a list of measured and predicted phases of these elements, in the same method. Most of those were relaxed by a learned potential and then loosely by DFT, which in a few left the potential's cell as it was.", "The states at the Fermi level are averaged over about 0.1 eV.", "The formation energy is relative to double hcp La, hcp Zn and diamond Ge.", "Our list of phases has no other structure of this formula, so none was compared."], "structure": {"cell": {"a": 4.204, "c": 11.233}, "sites": [["La", "2a", 0, 0, 0], ["Zn", "4d", 0, 0.5, 0.25], ["Ge", "4e", 0, 0, 0.3822]], "relaxed_in": "r²SCAN", "before_relaxation": {"source": "a calculated one from the Alexandria database", "space_group": "I4/mmm", "cell": {"a": 4.211, "c": 11.417}, "sites": [["La", "2a", 0, 0, 0], ["Zn", "4d", 0, 0.5, 0.25], ["Ge", "4e", 0, 0, 0.3847]]}}, "values": {"formation_energy_eV_per_atom": -0.516, "energy_above_hull_meV_per_atom": 22, "cohesive_energy_eV_per_atom": 3.44, "band_gap_eV": 0.0, "states_at_fermi_level_per_eV_per_atom": 0.38, "unenhanced_sommerfeld_coefficient_mJ_per_K2_per_mol_of_atoms": 0.9, "density_g_per_cm3": 6.94, "volume_Å3_per_atom": 19.85, "magnetic_order": "none", "dimensions_of_bonding": 3, "is_polar": false, "nearest_neighbours_Å": {"Zn–Ge": 2.57, "La–Ge": 3.25}, "neighbours": {"La": "8 Ge at 3.25 Å and 8 Zn at 3.51 Å", "Zn": "4 Ge at 2.57 Å, 4 Zn at 2.97 Å and 4 La at 3.51 Å", "Ge": "4 Zn at 2.57 Å, 1 Ge at 2.65 Å and 4 La at 3.25 Å"}, "lowest_mixture_of_other_formulas": [{"formula": "La2Zn6Ge3", "space_group": "P-62m", "share_of_atoms": 0.4, "formation_energy_eV_per_atom": -0.513, "structure_is_from": "the Materials Project"}, {"formula": "La2Zn3Ge6", "space_group": "Cmcm", "share_of_atoms": 0.4, "formation_energy_eV_per_atom": -0.484, "structure_is_from": "the Materials Project"}, {"formula": "La3Zn4Ge4", "space_group": "Immm", "share_of_atoms": 0.2, "formation_energy_eV_per_atom": -0.694, "structure_is_from": "OQMD"}], "energy_above_that_mixture_meV_per_atom": 22}, "notes_on_the_results": {"notes": ["No lower state came from starting with parallel or opposed spins."]}, "run_times": {"relaxation_and_ground_state": ["The learned potential PET-MAD, first guess at the structure, which DFT may not use (5 atoms): 15 s on 4 vCPUs (AMD EPYC).", "r²SCAN single point, 10 runs: from 5 s (5 atoms, 400 k-points, light settings) to 14 s (10 atoms, 200 k-points, spin-polarised, light settings) on 4 vCPUs (AMD EPYC), summing to 88 s.", "r²SCAN single point (10 atoms, 288 k-points, spin-polarised, light settings): 8 s on 16 vCPUs (AMD EPYC).", "r²SCAN relaxation, 2 runs (5 atoms): 11 s (400 k-points, 6 steps) and 15 s (864 k-points, 4 steps) on 4 vCPUs (AMD EPYC).", "r²SCAN single point with band energies (5 atoms, 512 k-points, bands at 187 k-points): 13 s on 4 vCPUs (AMD EPYC).", "Together these used 12 vCPU-minutes."]}}